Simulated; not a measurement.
{"formula": "Hf5CuPb3", "space_group": "P6_3/mcm", "property": "vacancy", "of": {"defect": "Hf vacancy", "site": ["Hf", "4d", "1/3", "2/3", 0], "charge": 0}, "method": {"name": "r²SCAN supercell, relaxed in a fixed cell", "program": "dft", "known_error": "In 25 pure metals the vacancy's energy was 0.3 eV from the measured one on average and up to 1.1 eV off; no alloy or metallic compound was checked, and of magnetic compounds only two oxides, whose O vacancies were 0.3 and 0.9 eV too high."}, "notes": ["It is in a supercell of 54 atoms that repeats every 10.5 Å.", "In the compound the chemical potential of Hf is at most its element's, and wherever it is lower, the vacancy costs less by as much.", "An element's sites are numbered in the order in which the structure lists them.", "The values leave out spin–orbit coupling."], "caution": "Some of these results are doubtful; see the notes after them.", "values": {"formation_energy_with_its_atom_put_in_its_element_eV": 1.13, "the_same_with_no_atom_moved_eV": 1.37, "element_as": "hcp Hf (space group P6_3/mmc)", "change_of_net_moment_muB": null}, "structure": {"cell": {"a": 8.662, "c": 5.854}, "sites": [["Hf", "4d", "1/3", "2/3", 0], ["Hf", "6g", 0.2554, 0, 0.25], ["Cu", "2b", 0, 0, 0], ["Pb", "6g", 0.6114, 0, 0.25]], "relaxed_in": "r²SCAN", "starting_structure": "a calculated one from the Materials Project"}, "ground_state": {"method": "r²SCAN", "program": "dft", "energy_above_hull_meV_per_atom": 0, "magnetic_order": "none"}, "notes_on_the_results": {"notes": ["Of the sites that DFT relaxed, the cheapest is Hf1.", "Relaxing moves the nearest atoms: 2 Hf by 0.06 Å inwards; 6 Pb by 0.09 Å inwards.", "A learned potential (PET-OMat) gave DFT its first guesses, and found no other low minimum by pushing the atoms around this vacancy. Also relaxed: Hf2, 0.06 eV higher (its largest move is Cu's 0.54 Å and its shortest new contact is Cu–Cu at 2.50 Å).", "It came out with a moment of 0.8 μB, which isn't settled, since r²SCAN gives false moments to some non-magnetic metals."]}, "run_times": {"this_property": ["The learned potential PET-OMat, relaxations of a supercell with a vacancy (53 atoms, 2 defect positions): 51 s on 16 vCPUs (AMD EPYC).", "r²SCAN relaxation in a fixed cell, 5 runs (3×3×3 k-mesh): from 40 s (54 atoms, 4 steps) to 3.3 min (53 atoms, spin-polarised, 5 steps) on 16 vCPUs, summing to 8.7 min.", "r²SCAN single point, 11 runs: from 23 s (18 atoms, 384 k-points) to 3.6 min (53 atoms, 128 k-points, spin-polarised) on 16 vCPUs, summing to 22 min.", "r²SCAN single point (18 atoms, 81 k-points): 43 s on 4 vCPUs (Intel Xeon).", "Together these used 8.5 vCPU-hours.", "Its runs, timed or not, include those on the perfect crystal, but not any shared ones behind its element's energy."]}}